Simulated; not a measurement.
{"formula": "PbSe", "space_group": "Cmcm", "property": "a calculation that gave no result", "of": {"calculation": "band gap's change with temperature"}, "method": {"name": "the non-adiabatic theory of Allen, Heine and Cardona, with r²SCAN's electrons and harmonic phonons from displaced atoms in a supercell", "program": "VASP 6.6.1, and our DFT code for the ground state and the response to a field"}, "notes": ["The remaining notes are on the crystal's structure and ground state.", "A real form can lie above another if it is made at high pressure or temperature. DFT can also misrank two forms, as r²SCAN puts rutile above anatase, and hcp Co above bcc.", "Without spin–orbit coupling, the gap in r²SCAN+rVV10 of a compound of Pb, Bi or Po can be far wider than the real one, as it is in PbTe and Bi₂Te₃.", "With spin–orbit coupling a gap in r²SCAN+rVV10 is usually too narrow, so it needn't be nearer the real one than the gap without."], "structure": {"cell": {"a": 4.276, "b": 11.998, "c": 4.431}, "sites": [["Pb", "4c", 0, 0.1284, 0.25], ["Se", "4c", 0, 0.3624, 0.25]], "relaxed_in": "r²SCAN+rVV10", "starting_structure": "a calculated one from the Materials Project"}, "ground_state": {"method": "r²SCAN+rVV10", "program": "our DFT code", "energy_above_hull_meV_per_atom": 35, "magnetic_order": "none"}, "notes_on_the_results": {"notes": ["In r²SCAN it has an imaginary phonon, of 1i meV, away from Γ, so there are no harmonic vibrations to average over. So soft a mode depends on the functional and the meshes, and needn't mean that the crystal distorts. That phonon's wave vector is (0, 1, 0), in the reciprocal axes of the cell that is given.", "The vibrations are calculated without rVV10, in the cell that was relaxed with it, so this may come from the calculation and not from the crystal.", "The remaining notes are on the crystal's structure and ground state.", "The crystal lies 35 meV per atom above another structure of this formula, a measured one (COD 9011360) in space group Fm-3m."]}, "run_times": {"this_calculation": ["Our DFT code, r²SCAN single point (4 atoms, 200 k-points): 6 s on 4 vCPUs (AMD EPYC).", "Our DFT code, r²SCAN DFPT permittivity and Born charges with their ground state (4 atoms, 200 k-points, 1,890-point k-mesh for the density and further k-points of its own for the field's response): 3.9 min on 4 vCPUs (AMD EPYC).", "The learned potential PET-OMAD, relaxation, and quasi-harmonic phonons in supercells (4-atom unit cell): 2.5 min on 4 vCPUs (AMD EPYC).", "The learned potential PET-MAD, relaxation, and quasi-harmonic phonons in supercells (4-atom unit cell): 2.7 min on 4 vCPUs (AMD EPYC)."]}}